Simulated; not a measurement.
{"formula": "AcScO3", "space_group": "Imma", "property": "relaxed structure and formation energy", "method": {"name": "r²SCAN", "program": "dft", "known_error": "On oxides and halides in our tests, it missed measured formation enthalpies by 0.07 eV per atom and volumes by 1% on average."}, "notes": ["A learned potential took the relaxation's first steps, and DFT finished it. No distortion of lower symmetry was looked for, except any that an order of spins or orbitals brings, so the crystal may be unstable against one.", "The values with spin–orbit coupling rest on a further run, with no atom moved. All the others leave it out.", "The hull is built from a list of measured and predicted phases of these elements, in the same method. Most of those were relaxed by a learned potential and then loosely by DFT, which in a few left the potential's cell as it was.", "In our tests the cohesive energies of 22 transition metals missed by 0.4 eV per atom on average, and a compound carries its elements' errors in proportion.", "A label such as O1 counts that element's sites, in the structure's order.", "The formation energy is relative to hcp Sc (ferromagnetic in r²SCAN, unlike the real metal; the moments lower that metal by about 40 meV per Sc atom), fcc Ac and O₂ molecules.", "Actinium has no stable isotope, so this crystal is radioactive.", "The gap in r²SCAN is typically 20 to 30% too narrow, by our tests."], "values": {"formation_energy_eV_per_atom": -3.819, "energy_above_hull_meV_per_atom": 0, "cohesive_energy_eV_per_atom": 7.03, "band_gap_eV": 4.61, "gap_is_direct": true, "least_direct_gap_eV": 4.61, "density_g_per_cm3": 7.66, "volume_Å3_per_atom": 13.87, "magnetic_order": "none", "formation_energy_with_spin_orbit_eV_per_atom": -3.815, "band_gap_with_spin_orbit_eV": 4.57, "least_direct_gap_with_spin_orbit_eV": 4.57, "dimensions_of_bonding": 3, "is_polar": false, "nearest_neighbours_Å": {"Sc–O": 2.09, "Ac–O": 2.48}, "neighbours": {"Sc": "6 O (4 at 2.09 and 2 at 2.11 Å) [ScO₆ octahedron]", "Ac": "11 O (5 at 2.48 to 2.61 and 6 at 2.95 to 3.22 Å) [1 more O at 3.36 Å]", "O1": "2 Sc at 2.11 Å (153° apart) and 3 Ac (1 at 2.48 and 2 at 2.95 Å)", "O2": "2 Sc at 2.09 Å (158° apart) and 4 Ac (2 at 2.61 and 2 at 3.22 Å)"}, "shortest_distances_of_other_pairs_Å": {"Sc–Ac": 3.52}, "lowest_mixture_of_other_formulas": [{"formula": "Ac2O3", "space_group": "P-3m1", "share_of_atoms": 0.5, "formation_energy_eV_per_atom": -3.6, "structure_is_from": "the Materials Project"}, {"formula": "Sc2O3", "space_group": "Ia-3", "share_of_atoms": 0.5, "formation_energy_eV_per_atom": -3.857, "structure_is_from": "the Materials Project"}], "energy_above_that_mixture_meV_per_atom": -90}, "structure": {"cell": {"a": 5.786, "b": 8.199, "c": 5.847}, "sites": [["Sc", "4a", 0, 0, 0], ["Ac", "4e", 0, 0.25, 0.4903], ["O", "4e", 0, 0.25, 0.9149], ["O", "8g", 0.25, 0.0478, 0.25]], "relaxed_in": "r²SCAN", "before_relaxation": {"source": "a calculated one from the Alexandria database", "space_group": "Imma", "cell": {"a": 5.821, "b": 8.262, "c": 5.881}, "sites": [["Sc", "4a", 0, 0, 0], ["Ac", "4e", 0, 0.25, 0.4883], ["O", "4e", 0, 0.25, 0.9099], ["O", "8g", 0.25, 0.0511, 0.25]]}}, "notes_on_the_results": {"notes": ["Through its 6 O, Sc shares faces with 6 Ac, edges with 2 Ac, and corners with 6 Sc (Sc–O–Sc 153 to 158°). Through its 11 O, Ac shares faces with 6 Sc and 4 Ac, edges with 2 Sc and 2 Ac, and corners with 10 Ac.", "Another structure of this formula, one built by analogy with a form of LaScO₃, in space group Pnma, lies 4 meV per atom below the crystal, which counts as a tie, and has nearly the same volume.", "No moments survive from a start with parallel spins.", "The band gap is direct, at Γ."]}, "run_times": {"relaxation_and_ground_state": ["The learned potential PET-MAD, first guess at the structure, which DFT may not use (10 atoms): 12 s on 4 vCPUs (AMD EPYC).", "r²SCAN single point, 3 runs (10 atoms): from 8 s (48 k-points) to 30 s (300 k-points) on 4 vCPUs (Intel Xeon), summing to 67 s.", "r²SCAN relaxation (10 atoms, 4×4×4 k-mesh, 6 steps): 94 s on 4 vCPUs (Intel Xeon).", "r²SCAN single point with band energies, 2 runs (10 atoms, 4×4×4 k-mesh): 10 s (bands at 4 k-points) and 20 s (bands at 92 k-points) on 4 vCPUs (Intel Xeon).", "r²SCAN+SOC single point with band energies (10 atoms, 48 k-points, bands at 9 k-points): 54 s on 4 vCPUs (Intel Xeon).", "Together these used 17 vCPU-minutes."]}}